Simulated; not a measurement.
{"formula": "SrIr4B4", "space_group": "P4_2/n", "property": "optical response and colour of a metal", "method": {"name": "r²SCAN", "program": "dft", "known_error": "In our tests on 21 metals, its reflectance near 633 nm missed the measured one by 4 percentage points in the median, but by 19 to 28 in copper, TiN and AuAl₂, and in an earlier test by 38 in VN."}, "notes": ["The spectrum is that of independent particles, without local fields or spin–orbit coupling. The free electrons' damping isn't calculated, but taken as 0.1 eV. The transitions between bands are smeared by 0.1 eV, and their lifetimes, which would smooth peaks and dips, are left out.", "A reflectance is a flat surface's at normal incidence, and the colour is that of its mirror reflection in daylight. They and ε are means over polarisations. The film is free-standing and has that mean ε, and the sunlight is AM1.5G. The sphere is far smaller than the wavelength, and a value for a range is a mean over photon energy.", "The lowest plasmon is taken as the first energy at which ε₁ rises through zero with an ε₂ under 2, or under 5 if that zero is sharp. The strongest peak of energy loss can lie far higher. Over 8 eV ε₁ often grazes zero, so the plasmon can be many eV wide, and another zero could have counted. Its energy hasn't been tested against measurement."], "values": {"unscreened_plasma_energy_of_free_electrons_eV": 2.94, "least_unscreened_plasma_energy_over_polarisations_eV": 1.74, "polarisation_of_plasmon_and_onset": "along c", "lowest_plasmon_eV": 19.14, "interband_onset_eV": null, "reflectance_percent": {"450 nm": 44, "550 nm": 46, "633 nm": 46, "650 nm": 46}, "permittivity_at_633_nm": {"ε1": 10, "ε2": 17}, "interband_ε2": {"0.5 eV": 15, "0.75 eV": 11, "1 eV": 21, "1.25 eV": 21, "1.5 eV": 18, "2 eV": 17, "3 eV": 15, "5 eV": 8.8}, "colour_CIELAB": {"L*": 74, "a*": -1, "b*": 2, "C*": 2}, "sunlight_absorbed_by_an_opaque_piece_percent": 52, "daylight_through_a_10_nm_film_percent": 26, "width_of_hyperbolic_range_eV": 0.08, "absorption_of_a_small_sphere_in_water_um2_per_um3": {"400 to 700 nm": 12, "700 to 1350 nm": 4.7}, "mean_interband_ε2_from_800_to_2500_nm": 17}, "structure": {"origin_choice": 2, "cell": {"a": 7.701, "c": 3.95}, "sites": [["Sr", "2a", 0.25, 0.25, 0.25], ["Ir", "8g", 0.0958, 0.6391, 0.146], ["B", "8g", 0.0291, 0.9077, 0.145]], "relaxed_in": "r²SCAN", "starting_structure": "a calculated one from the Alexandria database"}, "ground_state": {"method": "r²SCAN", "program": "dft", "energy_above_hull_meV_per_atom": 0, "magnetic_order": "none"}, "notes_on_the_results": {"notes": ["The free electrons' plasma energy is 2.94 eV (1.7 across c and 4.5 along c). The plasmon is given for light polarised along c, where the crystal conducts best. That polarisation's ε₁ first rises through zero at 0.82 eV, but with an ε₂ of 24 that is too damped to count as a plasmon. The lowest zero that is sharp, or has little loss, is the plasmon at 19.14 eV.", "Up to 8 eV, the mean ε₂ of the transitions between bands has a local peak of 22 at 1.2 eV. For light polarised along c, the ε₂ of the transitions between bands is already over 1 at 0.3 eV, the lowest energy that is looked at, so no onset is given. A clear window, in which it stays under 1 just above the plasmon, is looked for only where the plasmon lies under 5 eV.", "The absorption of a small sphere of it in water has no strong, clear peak between 0.5 and 5 eV, but rises to 51 μm² per μm³ by 5 eV. The sphere's plasmon needs ε₁ near −3.5 and a small ε₂.", "From 0.61 eV to 0.69 eV the crystal is hyperbolic: ε₁ is negative for one polarisation and positive for another, and in both larger in size than ε₂. The loss matters least at 0.66 eV, where ε is 14 + 10i across c and −25 + 19i along c. Its lower end is set by the positive ε₁, and just beyond it ε is 10 + 11i across c. Its upper end is set by the negative ε₁, and just beyond it ε is −17 + 19i along c."]}, "run_times": {"this_property": ["r²SCAN single point with independent-particle optics (18 atoms, 252 k-points, 63-point k-mesh for the optics, 216 bands, k·p interpolation between the k-points): 29 s on 16 vCPUs (AMD EPYC)."]}}